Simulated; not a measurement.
{"formula": "MgRhAuZn", "space_group": "Pmmm", "property": "Bader charges", "method": {"name": "r²SCAN, with Bader's analysis of the density", "program": "our DFT code", "known_error": "In our tests on over 100 crystals, our DFT code's and VASP's mean charges of an element differed by 0.01 e in the median, and by about 0.3 e at most, in perchlorates, where our DFT code's match a calculation with all the electrons."}, "notes": ["A Bader charge is not an oxidation state: in a salt it's usually smaller, and in an alloy it also counts how the atoms share the space.", "Our own script averages the atoms' charges, and gives any maximum of the density on a bond between two like atoms of a non-metal or metalloid to those atoms.", "Electrons between the atoms, as in an electride, count as an atom's unless the density has a maximum there.", "The values leave out spin–orbit coupling."], "values": {"mean_charges_e": {"Mg": 1.62, "Rh": -0.84, "Au": -1.09, "Zn": 0.32}, "mean_basin_volumes_Å3": {"Mg": 5.1, "Rh": 20.0, "Au": 22.3, "Zn": 12.5}}, "structure": {"cell": {"a": 3.521, "b": 4.105, "c": 4.142}, "sites": [["Mg", "1a", 0, 0, 0], ["Rh", "1d", 0.5, 0, 0.5], ["Au", "1f", 0.5, 0.5, 0], ["Zn", "1g", 0, 0.5, 0.5]], "relaxed_in": "r²SCAN", "starting_structure": "a calculated one from the Alexandria database"}, "ground_state": {"method": "r²SCAN", "program": "our DFT code", "energy_above_hull_meV_per_atom": 12, "magnetic_order": "none"}, "run_times": {"this_property": ["Our DFT code, r²SCAN single point with Bader charges (4 atoms, 3,456 k-points): 35 s on 4 vCPUs (AMD EPYC)."]}}